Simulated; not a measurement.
{"formula": "NiV2O6", "space_group": "P-31m", "property": "altermagnetism and spin splitting", "method": {"name": "r²SCAN+U (U = 2.4 eV on Ni and 1 eV on V)", "program": "dft", "known_error": "Its classing of a given order agreed with a second analysis for all 137 antiferromagnets in our tests, so it is as sure as the calculated order and structure."}, "notes": ["These values belong to the calculated collinear order, which may well not be the real one, and another order would have others.", "In the calculated order, spins are opposed in all of the Ni–Ni pairs at 4.37 Å and in none at 4.83 Å. The real crystal's pattern can be another.", "The remaining notes are on the crystal's structure and ground state.", "In our tests on oxides of divalent Mn or Ni, the gap in r²SCAN with a U was mostly too narrow, by up to 1.8 eV.", "r²SCAN+U can choose the wrong magnetic order, or give one to a crystal that really has none."], "caution": "The crystal's structure or ground state is in some doubt; see the notes after the results.", "values": {"is_altermagnet": false, "largest_spin_moment_within_a_sphere_μB": 1.69}, "structure": {"cell": {"a": 4.826, "c": 4.372}, "sites": [["Ni", "1a", 0, 0, 0], ["V", "2d", "1/3", "2/3", 0.5], ["O", "6k", 0.3536, 0, 0.2678]], "relaxed_in": "r²SCAN+U (U = 2.4 eV on Ni and 1 eV on V)", "starting_structure": "a calculated one from the Open Quantum Materials Database"}, "ground_state": {"method": "r²SCAN+U", "program": "dft", "energy_above_hull_meV_per_atom": 90, "magnetic_order": "antiferromagnetic"}, "notes_on_the_results": {"notes": ["It isn't an altermagnet, since a translation takes one spin's atoms to the other's, which makes the two spins' bands the same at every k-point. None of the orders that were searched is one.", "The remaining notes are on the crystal's structure and ground state.", "Another structure of this formula, a measured one (COD 2002496) in space group P-1, lies 90 meV per atom below the crystal."]}}